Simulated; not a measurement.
{"title": "A matched pair for the selective deposition of Mo: MoCp₂H₂, with SiMe₂(NMe₂)₂ as the inhibitor, on TiN(100) and on Al₂O₃", "precursor": "MoCp₂H₂ [bis(cyclopentadienyl)dihydridomolybdenum]", "inhibitor": "SiMe₂(NMe₂)₂ [bis(dimethylamino)dimethylsilane]", "co-reactant": "H₂ [hydrogen]", "series": ["Selective deposition: each precursor, after SiMe₂(NMe₂)₂ [bis(dimethylamino)dimethylsilane], on two surfaces. The first is bare TiN(100), and the second is amorphous Al₂O₃ with 7.2 OH per nm²", "Selective deposition: MoCp₂H₂ [bis(cyclopentadienyl)dihydridomolybdenum], after each inhibitor, on two surfaces. The first is bare TiN(100), and the second is amorphous Al₂O₃ with 7.2 OH per nm²"], "method": "Plane-wave PAW DFT, on periodic slabs. Learned potentials quenched any glass and proposed the poses and paths, and r²SCAN+rVV10 refined the lowest, so it gives the structures, bond lengths and charges. The other functionals' energies are single points on those structures, with hybrids only where the slab has a gap. A lower pose or path may exist, and only a few sorts of first reaction were searched. On a layer those were up to three sorts at what is left of the surface, and one attack on the inhibitor.", "known_errors": "Such calculations failed our test of whether they predict a measured selectivity. A kinetic rule, which we fixed beforehand, turned their energies into a call of growth on one surface, on the other, or with no selectivity. It was right for 22 of 50 published cases (44%), where always saying “no selectivity” is right for 25. Of the 25 selective cases it got 6 and had 3 backwards, and it called 9 of the other 25 selective. Where all the functionals agreed it was right for 19 of 38. On 24 further cases it got 11, as does that same guess. This tests the slabs, the energies and that rule together, and says nothing of any one energy's accuracy. The simpler comparisons of rates that are given here weren't tested themselves, and neither they nor the methods' agreement should be read as a forecast of whether or where a film grows. Each surface is one small, ideal patch, which is taken to stay as it is. A rate is that of the most reactive site that was found, however scarce, so a face with few such sites can seem as reactive as one with many. Steps, grain boundaries, dirt, later reactions, the precursor's decomposition in the gas and the growth of nuclei are left out, so a ratio of first steps' rates isn't a film's selectivity. This method's transition states missed our check against measurements: r²SCAN+rVV10 put 18 of 19, mostly of small molecules on silicon and metals, lower against the gas than experiments do, and was off by 0.38 eV on average (76% of their mean size, or 3.7 decades in a rate at 250 °C), and rev-vdW-DF2 by 0.30 eV (59%). A second check judged r²SCAN+rVV10's mean errors by pass marks that we fixed beforehand. Its measurements are mostly of small molecules, and its desorptions mostly of weakly bound ones, near 200 K. The 55 free-energy barriers to desorption from metals were 22% off, mostly too high, which passes, but is no better than guessing one value for all (rev-vdW-DF2 was 30% off, mostly too low, and misses). Without Au and Ag r²SCAN+rVV10's error is 32%, which would miss. The 31 on bare oxides and graphite were 18% off, which passes (rev-vdW-DF2 was 29% off, and misses). The 20 prefactors of desorption were 1.5 decades off, mostly too high, which only just passes, but is no better than guessing one value for all. The 16 free-energy barriers to a first reaction on metals were 26% off, mostly too low, which misses (rev-vdW-DF2 was 26% off, mostly too low, and misses). The 14 free-energy barriers to a layer's decomposition on metals were 51% off, mostly too high, which misses, and is no better than guessing one value for all (rev-vdW-DF2 was 50% off, and misses). The worst was four times too high, in a perfect layer that left its fragments no free site, and 3 more layers gave no value. The 10 chances that a precursor reacts at a collision were 4.2 decades off, too high in 8, which misses, and is no better than guessing one value for all (rev-vdW-DF2 was 4.0 decades off, too high in 8, and misses). About half of those references are our estimates from the dose that saturates a face, whereas the calculation is for its best site. The 12 chances that H₂ or CH₄ reacts at a collision with a metal were 1.6 decades off, too high in 12, which passes (rev-vdW-DF2 was 1.0 decades off, too high in 10, and passes). The 43 full layers' densities were 27% off, which misses. On metals the outcome was right for 42 of 43 molecules that react on heating, and 18 of 27 that leave whole, which misses. Another 5 of its slowest cases hadn't ended. No rate was checked for a precursor of Mo, Ru or Hf, on a native oxide, or for any precursor on a layer. The Al₂O₃ slab isn't in its lowest form. The values here count from the slab as it was prepared, unless they say otherwise.", "definitions": "Energies are electronic ones, in eV, with no zero-point term. A binding energy, a top and a reaction energy count from the surface and the molecule apart, and are negative where they lie lower. A reaction's top is its highest saddle, or what stands in for one, and its products may lie higher still. Its barrier is that top above the whole molecule's bound state, as it's given. No barrier was searched between that state and the gas or a path's start, so the desorption barrier is taken as the binding's size. A reaction's values are those of the site where its path was followed, and its product may lie lower at another. A table of the fastest reaction's rates takes each method's own fastest at each temperature. But on a layer each reaction's way in from the gas was followed too, and gives the top where it's the harder step. A layer's loss counts from the intact layer, with any co-reactant apart. It's that of one of the better-held molecules, so a weaker one may go sooner, and the last ones later. A method that has no value for it is given r²SCAN+rVV10's in the fates. Those and the uptakes are a freshly dosed layer's, before any co-reactant. A star marks what is bound to the surface, and ·H a molecule or ligand that has taken up a hydrogen.", "rates": {"about": "Rates are by transition-state theory, from each named method's energies on r²SCAN+rVV10's structures, with a value for each temperature. The spread is the range of the methods' logarithms. rev-vdW-DF2 and optB88-vdW are close kin, so their agreement shows little. Gases are ideal, with their translation, rigid rotation, symmetry number and spin. Calculated vibrations are r²SCAN+rVV10's harmonic ones, of the whole molecule and of the surface's light atoms that it engages. A small imaginary one counts as real, and any under 50 cm⁻¹ is raised to that. Estimated vibrations come from a rule of ours, which turns a gas's rigid motions into soft vibrations and is fitted to calculated ones, so their prefactors are only typical ones. On 919 calculated states, most of them outside that fit, it misses the free energy's thermal part by 12% on average (about 13-fold in a rate at 280 °C), and by far more with bulky ligands, so it's shifted to match a like calculated state where there is one. For a bulky precursor that is bonded or reacting on an insulator's layer, that shift instead comes from fits of ours to how tightly its structure is held, made on about 4,000 calculated states. With each face left out in turn, they miss those states' thermal part by 5% on average (about threefold in a rate at 250 °C). They're less sure in the most crowded states, and at a top that is no saddle. On a conductor's layer the same fits are used, and are less sure, since they were made on insulators. They're corrected there by half of their mean miss on the clean face, for that precursor or else for others. Every site is taken to cover 0.2 nm², to match the calculated one, to ignore its neighbours and to trap each molecule that strikes it while it's empty. Desorption follows from that by detailed balance. “At once” marks a constant over kT/h, about 10¹³ s⁻¹, where this theory fails and no spread is given. A reaction's rate is how fast an unreacted site is converted for good, if that were its only reaction. A product can fall back until its by-product leaves, or until a further step uses it up, which is assumed to take a second. Only the time that a site spends unreacted is counted, so a rate can exceed that step's. A layer's group that leaves as a molecule counts as lost only once it's in the gas. An H atom that splits off an arriving molecule on a metal is assumed not to return. The rate includes the wait for a molecule, so it can't exceed the collisions, and methods that all reach that limit may still differ on the barrier. Tunnelling, other conformers and a weakly bound molecule's free gliding are left out, so the spread isn't the whole error. These are single steps on an ideal face, and not rates of growth.", "celsius": [150, 250, 350], "pressures_Pa": {"precursor": 10, "inhibitor": 100, "co-reactant": 100}}, "surfaces": {"TiN(100)": {"is": "bare TiN(100)", "work_function_eV": {"r²SCAN+rVV10": 2.79}}, "Al₂O₃": {"is": "amorphous Al₂O₃ with 7.2 OH per nm²", "note": "This is one patch of 1.1 nm² of one glass, whose sites differ from each other and from other patches'.", "slab's_band_edges_from_the_vacuum_eV": {"r²SCAN+rVV10": {"highest_filled": -6.72, "lowest_empty": -2.14}, "HSE06-D3(BJ)": {"highest_filled": -7.6, "lowest_empty": -1.92}}}}, "precursor_on_the_clean_surfaces": {"TiN(100)": {"cell": "1.16 nm², 104 atoms before the gas, 3×3 k-points and 510 eV", "doubts": ["Some of these results are doubtful; see the notes after them."], "whole_molecule": {"held_by": "1 bond between its Mo and the face's N, 1 bond between its C and the face's Ti and 2 bonds between its H and the face's Ti", "shortest_distances_Å": {"its Mo to the face's N": 2.15, "its C to the face's Ti": 2.34, "its H to the face's Ti": 1.98}, "its_most_stretched_bond": "Mo–C, by 103%", "bader_charge_of_the_bound_molecule_e": -0.88, "binding_energy_eV": {"r²SCAN+rVV10": -2.17, "rev-vdW-DF2": -1.79, "optB88-vdW": -2.03, "spread": "0.38 eV (18%)"}, "vibrations": "calculated"}, "fastest_reaction_by_r²SCAN+rVV10_at_250_C": {"equation": "MoCp₂H₂ → MoH₂(C₅H₅)* + C₅H₅*", "doubts": ["Some of these results are doubtful; see the notes after them."], "sort": "scission of its Mo–C₅H₅ bond", "lengths_at_its_top_Å": {"Mo–C, parting": 5.2}, "bader_charge_of_the_gas's_atoms_at_its_end_e": -0.97, "barrier_eV": {"r²SCAN+rVV10": 0.09, "rev-vdW-DF2": 0.12, "optB88-vdW": 0.07, "spread": "0.05 eV"}, "reaction_energy_eV": {"r²SCAN+rVV10": -2.32, "rev-vdW-DF2": -1.91, "optB88-vdW": -2.2, "spread": "0.41 eV (18%)"}, "vibrations": "calculated", "log10_prefactor_per_second_at_250_C": 13.2, "notes_on_the_results": {"doubts": ["By r²SCAN+rVV10 at 250 °C its product mostly falls back, so its rate rests on the assumed further step, and would be higher if that is quicker.", "One of its bonds parts where no saddle was located, so its saddle is that of another stage.", "On its path the molecule comes near its periodic image, so the values include that contact."]}}, "log10_rate_of_the_fastest_reaction_per_site_per_second": {"r²SCAN+rVV10": [2.0, 1.8, 1.6], "rev-vdW-DF2": [1.6, 1.4, 1.2], "optB88-vdW": [2.2, 1.9, 1.7], "spread": [0.6, 0.5, 0.5]}, "other_reactions": [{"equation": "MoCp₂H₂ → C₁₀H₁₁Mo* + H*, by C–H scission, with the H going to the face's N", "doubts": ["Some of these results are doubtful; see the notes after them."], "r²SCAN+rVV10": {"reaction_energy_eV": -1.12}, "notes_on_the_results": {"doubts": ["At 250 °C its product mostly falls back.", "On its path the molecule comes near its periodic image, so the values include that contact."]}}], "notes_on_the_results": {"doubts": ["The bound molecule comes within 2.2 Å of its periodic image, so its energy includes that contact.", "The bound molecule has a bond far longer than in the gas (Mo–C, by 103%), so it's only loosely called whole. Its binding, and the barriers that count from it, are those of a molecule that has already opened or partly come apart."]}}, "Al₂O₃": {"cell": "1.11 nm², 111 atoms before the gas, 1×1 k-points and 540 eV", "whole_molecule": {"held_by": "no bond or hydrogen bond, going by distances", "shortest_distances_Å": {"its H to the face's Al": 1.94}, "its_most_stretched_bond": "Mo–C, by 5%", "bader_charge_of_the_bound_molecule_e": 0.03, "binding_energy_eV": {"r²SCAN+rVV10": -1.13, "rev-vdW-DF2": -1.0, "optB88-vdW": -1.26, "HSE06-D3(BJ)": -1.23, "ωB97M-V": -1.23, "spread": "0.26 eV (23%)"}, "vibrations": "calculated", "desorption": {"log10_prefactor_per_second_at_250_C": 17.4, "log10_rate_constant_per_second": {"r²SCAN+rVV10": [5.3, 7.6, 9.2], "rev-vdW-DF2": [6.8, 8.9, 10.2], "optB88-vdW": [3.8, 6.4, 8.1], "HSE06-D3(BJ)": [4.1, 6.6, 8.3], "ωB97M-V": [4.1, 6.7, 8.4], "spread": [3.0, 2.5, 2.1]}}}, "fastest_reaction_by_r²SCAN+rVV10_at_250_C": {"equation": "O–H* + MoCp₂H₂ → O–MoH₂(C₅H₅)* + CpH", "sort": "exchange of its C₅H₅ with the face's O–H", "lengths_at_its_top_Å": {"O–H, parting": 1.31, "H–C, forming": 1.31, "Mo–O, forming": 1.94}, "barrier_eV": {"r²SCAN+rVV10": 1.74, "rev-vdW-DF2": 1.64, "optB88-vdW": 1.58, "HSE06-D3(BJ)": 1.88, "ωB97M-V": 2.16, "spread": "0.58 eV (33%)"}, "reaction_energy_with_the_by_product_in_the_gas_eV": {"r²SCAN+rVV10": 0.65, "rev-vdW-DF2": 0.61, "optB88-vdW": 0.38, "HSE06-D3(BJ)": 0.65, "ωB97M-V": 0.72, "spread": "0.34 eV (52%)"}, "desorption_barrier_of_the_by_product_eV": {"r²SCAN+rVV10": 0.71, "rev-vdW-DF2": 0.63, "optB88-vdW": 0.78, "HSE06-D3(BJ)": 0.62, "ωB97M-V": 0.53, "spread": "0.25 eV (35%)"}, "vibrations": "calculated", "log10_prefactor_per_second_at_250_C": 12.6}, "log10_rate_of_the_fastest_reaction_per_site_per_second": {"r²SCAN+rVV10": [-7.6, -6.3, -5.4], "rev-vdW-DF2": [-8.0, -6.6, -5.7], "optB88-vdW": [-4.7, -3.5, -3.1], "HSE06-D3(BJ)": [-8.5, -6.7, -5.7], "ωB97M-V": [-11.8, -9.4, -8.0], "spread": [7.1, 5.9, 4.9]}, "other_reactions": [{"equation": "MoCp₂H₂ → MoH(C₅H₅)₂* + H*", "r²SCAN+rVV10": {"reaction_energy_eV": 0.74}, "notes_on_the_results": {"doubts": ["At 250 °C its product mostly falls back."]}}, {"equation": "O–H* + MoCp₂H₂ → O–MoH(C₅H₅)₂* + H₂", "r²SCAN+rVV10": {"reaction_energy_with_the_by_product_in_the_gas_eV": -0.11}}]}}, "inhibitor_on_the_clean_surfaces": {"TiN(100)": {"cell": "1.16 nm², 104 atoms before the gas, 3×3 k-points and 510 eV", "whole_molecule": {"held_by": "2 bonds between its N and the face's Ti", "shortest_distances_Å": {"its N to the face's Ti": 2.5}, "its_most_stretched_bond": "Si–N, by 4%", "bader_charge_of_the_bound_molecule_e": -0.07, "binding_energy_eV": {"r²SCAN+rVV10": -1.43, "rev-vdW-DF2": -1.17, "optB88-vdW": -1.4, "spread": "0.26 eV (18%)"}, "vibrations": "calculated", "desorption": {"log10_prefactor_per_second_at_250_C": 20.5, "log10_rate_constant_per_second": {"r²SCAN+rVV10": [4.8, 7.8, 9.8], "rev-vdW-DF2": [7.9, 10.3, 11.9], "optB88-vdW": [5.2, 8.2, 10.1], "spread": [3.1, 2.5, 2.1]}}}, "fastest_reaction_by_r²SCAN+rVV10_at_250_C": {"equation": "SiMe₂(NMe₂)₂ → SiMe₂(NMe₂)* + NMe₂*", "doubts": ["Some of these results are doubtful; see the notes after them."], "sort": "scission of its Si–NMe₂ bond", "lengths_at_its_top_Å": {"Si–N, parting": 2.28}, "bader_charge_of_the_gas's_atoms_at_its_end_e": 0.17, "barrier_eV": {"r²SCAN+rVV10": 0.98, "rev-vdW-DF2": 0.99, "optB88-vdW": 1.02, "spread": "0.04 eV (4%)"}, "top_eV": {"r²SCAN+rVV10": -0.45, "rev-vdW-DF2": -0.18, "optB88-vdW": -0.37, "spread": "0.27 eV (60%)"}, "reaction_energy_eV": {"r²SCAN+rVV10": -1.52, "rev-vdW-DF2": -1.19, "optB88-vdW": -1.42, "spread": "0.33 eV (22%)"}, "vibrations": "calculated", "log10_prefactor_per_second_at_250_C": 11.1, "notes_on_the_results": {"doubts": ["Its reaction energy is that of a lower form of the product, to which no way was calculated."]}}, "log10_rate_of_the_fastest_reaction_per_site_per_second": {"r²SCAN+rVV10": [-0.4, -0.8, -2.6], "rev-vdW-DF2": [-2.9, -3.6, -5.2], "optB88-vdW": [-1.0, -1.6, -3.3], "spread": [2.5, 2.8, 2.6]}, "other_reactions": [{"equation": "SiMe₂(NMe₂)₂ → C₆H₁₇N₂Si* + H*, by C–H scission, with the H going to the face's N", "r²SCAN+rVV10": {"reaction_energy_eV": -0.26}, "notes_on_the_results": {"doubts": ["At 250 °C its product mostly falls back."]}}, {"equation": "SiMe₂(NMe₂)₂ → C₆H₁₇N₂Si* + H*, by C–H scission, on the face's metal atoms", "r²SCAN+rVV10": {"top_eV": 0.14, "reaction_energy_eV": -1.25}}]}, "Al₂O₃": {"cell": "1.11 nm², 111 atoms before the gas, 1×1 k-points and 540 eV", "whole_molecule": {"held_by": "1 bond between its N and the face's Al and 1 hydrogen bond between its N and the face's H", "shortest_distances_Å": {"its N to the face's Al": 2.14, "its N to the face's H": 1.72}, "its_most_stretched_bond": "Si–N, by 6%", "bader_charge_of_the_bound_molecule_e": 0.06, "binding_energy_eV": {"r²SCAN+rVV10": -1.41, "rev-vdW-DF2": -1.26, "optB88-vdW": -1.57, "HSE06-D3(BJ)": -1.4, "ωB97M-V": -1.52, "spread": "0.31 eV (22%)"}, "vibrations": "calculated", "desorption": {"log10_prefactor_per_second_at_250_C": 21.1, "log10_rate_constant_per_second": {"r²SCAN+rVV10": [6.0, 8.9, 10.8], "rev-vdW-DF2": [7.7, 10.3, 12.0], "optB88-vdW": [4.1, 7.4, 9.6], "HSE06-D3(BJ)": [6.1, 9.0, 10.9], "ωB97M-V": [4.6, 7.8, 9.9], "spread": [3.6, 2.9, 2.4]}}}, "fastest_reaction_by_r²SCAN+rVV10_at_250_C": {"equation": "O–H* + SiMe₂(NMe₂)₂ → O–SiMe₂(NMe₂)* + HNMe₂", "sort": "exchange of its NMe₂ with the face's O–H", "lengths_at_its_top_Å": {"O–H, parting": 1.28, "H–N, forming": 1.19, "Si–O, forming": 2.71}, "barrier_eV": {"r²SCAN+rVV10": 0.86, "rev-vdW-DF2": 0.81, "optB88-vdW": 0.89, "HSE06-D3(BJ)": 0.98, "ωB97M-V": 1.01, "spread": "0.20 eV (23%)"}, "top_eV": {"r²SCAN+rVV10": -0.55, "rev-vdW-DF2": -0.45, "optB88-vdW": -0.68, "HSE06-D3(BJ)": -0.42, "ωB97M-V": -0.51, "spread": "0.26 eV (47%)"}, "desorption_barrier_of_the_by_product_eV": {"r²SCAN+rVV10": 0.49, "rev-vdW-DF2": 0.39, "optB88-vdW": 0.53, "HSE06-D3(BJ)": 0.47, "ωB97M-V": 0.49, "spread": "0.14 eV (29%)"}, "vibrations": "calculated", "log10_prefactor_per_second_at_250_C": 11.7}, "log10_rate_of_the_fastest_reaction_per_site_per_second": {"r²SCAN+rVV10": [1.9, 0.7, -0.1], "rev-vdW-DF2": [0.8, -0.2, -0.8], "optB88-vdW": [2.3, 2.0, 1.0], "HSE06-D3(BJ)": [0.4, -0.4, -1.1], "ωB97M-V": [0.8, 0.4, -0.3], "spread": [1.9, 2.4, 2.1]}, "other_reactions": [{"equation": "SiMe₂(NMe₂)₂ → SiMe₂(NMe₂)* + NMe₂*, with one of the face's OH pulled off it and onto the Si in the product's settled form, so that the unit has no bond to the face", "doubts": ["Some of these results are doubtful; see the notes after them."], "r²SCAN+rVV10": {"reaction_energy_eV": -1.44}, "notes_on_the_results": {"doubts": ["One of its bonds parts where no saddle was located, so its saddle is that of another stage.", "Its product is a neutral SiC₄H₁₃NO with no bond to the face, which could desorb. That wasn't calculated, so its rate isn't that of anything's staying, and leaves out any escape before that product falls back.", "Its reaction energy is that of a lower form of the product, to which no way was calculated."]}}]}}, "inhibitor_layers": {"TiN(100)": {"form": "a layer of SiC₄H₁₂N and C₂H₆N from SiMe₂(NMe₂)₂, held by Si–N and N–Ti bonds (SiMe₂(NMe₂)₂ → SiC₄H₁₂N* + C₂H₆N*)", "molecules_in_the_cell": 2, "molecules_per_nm2": 1.1, "height_Å": 4.0, "bonds_to_the_face_of_its_largest_fragment": {"Si–N": {"for_each_molecule": 1.0, "mean_Å": 1.73}, "N–Ti": {"for_each_molecule": 1.0, "mean_Å": 2.36}}, "share_of_the_face_hidden_from_above": 0.72, "widest_opening_from_above_Å": 2.9, "widest_opening_with_one_missing_Å": 9.0, "energy_of_adding_the_first_eV": {"r²SCAN+rVV10": -1.53, "rev-vdW-DF2": -1.19, "optB88-vdW": -1.41, "spread": "0.34 eV (22%)"}, "loss_by_heat": {"equation": "C₄H₁₂NSi* → CH₃* + C₃H₉NSi*", "doubts": ["Only the scission of one of each molecule's Si–C bonds was searched. Its other bonds may part far sooner.", "Some of these results are doubtful; see the notes after them."], "top_eV": {"r²SCAN+rVV10": 1.71, "rev-vdW-DF2": 1.73, "optB88-vdW": 1.75, "spread": "0.04 eV (2%)"}, "reaction_energy_eV": {"r²SCAN+rVV10": 1.44, "rev-vdW-DF2": 1.49, "optB88-vdW": 1.44, "spread": "0.05 eV (3%)"}, "vibrations": "calculated and estimated", "log10_rate_of_crossing_its_top_per_molecule_per_second": {"r²SCAN+rVV10": [-7.1, -3.3, -0.7], "rev-vdW-DF2": [-7.4, -3.5, -0.9], "optB88-vdW": [-7.6, -3.6, -1.0], "spread": [0.5, 0.3, 0.3]}, "notes_on_the_results": {"doubts": ["By r²SCAN+rVV10 at 250 °C its product mostly falls back, so its rate of crossing is an upper limit on its decomposing by this path.", "In C₄H₁₂NSi* → CH₃* + C₃H₉NSi* nothing was followed to the gas. Its products lie where the path ended, which may be far above their lowest places. So the molecule may decompose nearly as fast as it crosses that top."]}}, "loss_by_H₂": {"equation": "C₄H₁₂NSi* + H₂ → C₄H₁₃NSi + H*", "top_eV": {"r²SCAN+rVV10": 2.3, "rev-vdW-DF2": 2.22, "optB88-vdW": 2.23, "spread": "0.08 eV (3%)"}, "reaction_energy_with_the_by_product_in_the_gas_eV": {"r²SCAN+rVV10": 2.09, "rev-vdW-DF2": 1.86, "optB88-vdW": 2.05, "spread": "0.23 eV (11%)"}, "vibrations": "calculated", "log10_rate_per_molecule_per_second": {"r²SCAN+rVV10": [-24.6, -19.1, -15.4], "rev-vdW-DF2": [-23.7, -18.4, -14.8], "optB88-vdW": [-23.7, -18.4, -14.8], "spread": [0.9, 0.7, 0.6]}, "notes_on_the_results": {"doubts": ["Bonds other than its own changed too, and the energies include that."]}}}, "Al₂O₃": {"form": "a layer of SiC₄H₁₂N from SiMe₂(NMe₂)₂, held by Si–O bonds, in place of some of the face's H (SiMe₂(NMe₂)₂ + H* → SiC₄H₁₂N* + C₂H₇N)", "molecules_in_the_cell": 2, "molecules_per_nm2": 1.8, "height_Å": 3.6, "bonds_to_the_face": {"Si–O": {"for_each_molecule": 1.0, "mean_Å": 1.65}}, "hydrogen_bonds": {"the face's O–H to its N": {"for_each_molecule": 1.0, "mean_Å": 2.12}}, "share_of_the_face_hidden_from_above": 0.73, "widest_opening_from_above_Å": 3.0, "widest_opening_with_one_missing_Å": 7.0, "face's_protons_left_in_the_cell": {"O–H": 6}, "energy_of_adding_the_first_eV": {"r²SCAN+rVV10": -1.49, "rev-vdW-DF2": -1.36, "optB88-vdW": -1.55, "HSE06-D3(BJ)": -1.55, "ωB97M-V": -1.46, "spread": "0.19 eV (13%)"}, "loss_by_heat": {"equation": "C₄H₁₂NOSi* + H* → C₄H₁₃NOSi", "doubts": ["Some of these results are doubtful; see the notes after them."], "top_eV": {"r²SCAN+rVV10": 0.45, "rev-vdW-DF2": 0.39, "optB88-vdW": 0.4, "HSE06-D3(BJ)": 0.48, "ωB97M-V": 0.55, "spread": "0.16 eV (36%)"}, "note": "In r²SCAN+rVV10 its top is crossed far faster than this, and the rate is set by the escape of what leaves.", "reaction_energy_with_the_by_product_adsorbed_eV": {"r²SCAN+rVV10": 0.38, "rev-vdW-DF2": 0.32, "optB88-vdW": 0.3, "HSE06-D3(BJ)": 0.41, "ωB97M-V": 0.39, "spread": "0.11 eV (29%)"}, "reaction_energy_with_the_by_product_in_the_gas_eV": {"r²SCAN+rVV10": 1.76, "rev-vdW-DF2": 1.56, "optB88-vdW": 1.81, "HSE06-D3(BJ)": 1.86, "ωB97M-V": 1.78, "spread": "0.30 eV (17%)"}, "vibrations": "calculated", "log10_rate_per_molecule_per_second": {"r²SCAN+rVV10": [-0.3, 3.5, 6.0], "rev-vdW-DF2": [2.1, 5.4, 7.7], "optB88-vdW": [-0.9, 3.0, 5.6], "HSE06-D3(BJ)": [-1.5, 2.5, 5.2], "ωB97M-V": [-0.5, 3.3, 5.9], "spread": [3.6, 2.9, 2.5]}, "notes_on_the_results": {"doubts": ["The layer is crowded, in that its weakest molecule gains 0.3 eV less than a lone one in r²SCAN+rVV10. Any one molecule's loss can relieve that, so a fast loss may only thin the layer."]}}, "loss_by_H₂": {"equation": "C₄H₁₂NOSi* + H₂ → C₄H₁₃NOSi + H*", "doubts": ["Where a top has no imaginary vibration, its softest one is taken as the reaction's.", "Some of these results are doubtful; see the notes after them."], "top_eV": {"r²SCAN+rVV10": 1.8, "rev-vdW-DF2": 1.8, "optB88-vdW": 1.85, "HSE06-D3(BJ)": 1.74, "ωB97M-V": 1.75, "spread": "0.11 eV (6%)"}, "reaction_energy_with_the_by_product_in_the_gas_eV": {"r²SCAN+rVV10": 2.37, "rev-vdW-DF2": 2.23, "optB88-vdW": 2.53, "HSE06-D3(BJ)": 2.31, "ωB97M-V": 2.36, "spread": "0.30 eV (13%)"}, "vibrations": "calculated", "log10_rate_per_molecule_per_second": {"r²SCAN+rVV10": [-19.6, -15.1, -12.2], "rev-vdW-DF2": [-19.4, -15.1, -12.1], "optB88-vdW": [-20.8, -15.6, -12.5], "HSE06-D3(BJ)": [-18.8, -14.5, -11.6], "ωB97M-V": [-19.1, -14.6, -11.7], "spread": [2.0, 1.1, 0.9]}, "notes_on_the_results": {"doubts": ["Its top has no imaginary vibration among the atoms that were moved, so it's very flat, or needs more of the face to move.", "The layer is crowded, in that its weakest molecule gains 0.3 eV less than a lone one in r²SCAN+rVV10. Any one molecule's loss can relieve that, so a fast loss may only thin the layer."]}}}}, "precursor_on_a_full_layer": {"TiN(100)": {"note": "These take the layer as given, though r²SCAN+rVV10 doesn't show it to stay at 350 °C.", "cell": "1.78 nm², with 214 atoms in the slab and its layer, 2×2 k-points and a cutoff of 510 eV", "not_searched": ["The clean face's reaction MoCp₂H₂ → C₁₀H₁₁Mo* + H*, by C–H scission, with the H going to the face's N wasn't searched here."], "whole_molecule": {"held_by": "no bond or hydrogen bond, going by distances", "shortest_distances_Å": {"its H to the face's Ti": 3.18}, "height_of_its_Mo_above_the_undisturbed_layer's_highest_heavy_atom_Å": 2.7, "bader_charge_of_the_bound_molecule_e": -0.02, "binding_energy_eV": {"r²SCAN+rVV10": -0.71, "rev-vdW-DF2": -0.59, "optB88-vdW": -0.81, "spread": "0.22 eV (31%)"}, "vibrations": "estimated", "desorption": {"log10_prefactor_per_second_at_250_C": 17.0, "log10_rate_constant_per_second": {"r²SCAN+rVV10": [9.9, 11.3, 12.2], "rev-vdW-DF2": [11.3, 12.4, "at once"], "optB88-vdW": [8.7, 10.3, 11.3], "spread": [2.6, 2.1, null]}}}, "fastest_reaction_by_r²SCAN+rVV10_at_250_C": {"equation": "MoCp₂H₂ → MoH₂(C₅H₅)* + C₅H₅*", "sort": "scission of its Mo–C₅H₅ bond", "lengths_at_its_top_Å": {"Mo–C, parting": 4.39}, "barrier_eV": {"r²SCAN+rVV10": 2.08, "rev-vdW-DF2": 2.57, "optB88-vdW": 2.34, "spread": "0.49 eV (24%)"}, "reaction_energy_eV": {"r²SCAN+rVV10": -0.27, "rev-vdW-DF2": 0.22, "optB88-vdW": -0.11, "spread": "0.49 eV (181%)"}, "vibrations": "estimated", "log10_prefactor_per_second_at_250_C": 12.9}, "log10_rate_of_the_fastest_reaction_per_site_per_second": {"r²SCAN+rVV10": [-16.7, -13.5, -12.4], "rev-vdW-DF2": [-24.0, -19.4, -16.6], "optB88-vdW": [-18.5, -15.0, -13.8], "spread": [7.3, 5.9, 4.2]}}, "Al₂O₃": {"note": "These take the layer as given, though r²SCAN+rVV10 doesn't show it to stay at 250 or 350 °C.", "cell": "1.11 nm², with 145 atoms in the slab and its layer, 1×1 k-points and a cutoff of 540 eV", "not_searched": ["The clean face's reaction O–H* + MoCp₂H₂ → O–MoH(C₅H₅)₂* + H₂ wasn't searched here.", "The clean face's reaction MoCp₂H₂ → MoH(C₅H₅)₂* + H* wasn't searched here."], "whole_molecule": {"held_by": "no bond or hydrogen bond, going by distances", "shortest_distances_Å": {"its H to an inhibitor's H": 2.22}, "height_of_its_Mo_above_the_undisturbed_layer's_highest_heavy_atom_Å": 2.2, "bader_charge_of_the_bound_molecule_e": 0.0, "binding_energy_eV": {"r²SCAN+rVV10": -0.59, "rev-vdW-DF2": -0.54, "optB88-vdW": -0.78, "HSE06-D3(BJ)": -0.64, "ωB97M-V": -0.69, "spread": "0.24 eV (41%)"}, "vibrations": "estimated", "desorption": {"log10_prefactor_per_second_at_250_C": 17.0, "log10_rate_constant_per_second": {"r²SCAN+rVV10": [11.3, 12.5, "at once"], "rev-vdW-DF2": [11.9, 12.9, "at once"], "optB88-vdW": [9.0, 10.6, 11.6], "HSE06-D3(BJ)": [10.7, 12.0, 12.8], "ωB97M-V": [10.2, 11.5, 12.4], "spread": [2.9, 2.3, null]}}}, "fastest_reaction_by_r²SCAN+rVV10_at_250_C": {"equation": "O–H* + MoCp₂H₂ → O–MoH₂(C₅H₅)* + CpH", "doubts": ["Some of these results are doubtful; see the notes after them."], "sort": "exchange of its C₅H₅ with the face's O–H", "lengths_at_its_top_Å": {"O–H, parting": 1.27, "H–C, forming": 1.34, "Mo–O, forming": 1.98}, "barrier_eV": {"r²SCAN+rVV10": 2.57, "rev-vdW-DF2": 2.64, "optB88-vdW": 2.47, "HSE06-D3(BJ)": 2.69, "ωB97M-V": 2.8, "spread": "0.33 eV (13%)"}, "reaction_energy_with_the_by_product_in_the_gas_eV": {"r²SCAN+rVV10": 1.41, "rev-vdW-DF2": 1.38, "optB88-vdW": 1.07, "HSE06-D3(BJ)": 1.32, "ωB97M-V": 1.37, "spread": "0.34 eV (24%)"}, "desorption_barrier_of_the_by_product_eV": {"r²SCAN+rVV10": 0.26, "rev-vdW-DF2": 0.15, "optB88-vdW": 0.31, "HSE06-D3(BJ)": 0.04, "ωB97M-V": 0.13, "spread": "0.27 eV (104%)"}, "vibrations": "estimated", "log10_prefactor_per_second_at_250_C": 11.5, "notes_on_the_results": {"doubts": ["Other bonds changed too, or an inhibitor was pushed up, and the energies include that."]}}, "log10_rate_of_the_fastest_reaction_per_site_per_second": {"r²SCAN+rVV10": [-24.8, -20.4, -17.4], "rev-vdW-DF2": [-26.2, -21.5, -18.3], "optB88-vdW": [-21.4, -17.7, -15.1], "HSE06-D3(BJ)": [-25.7, -21.1, -18.0], "ωB97M-V": [-26.5, -21.7, -18.5], "spread": [5.1, 4.0, 3.4]}}}, "precursor_on_a_layer_with_one_molecule_missing": {"TiN(100)": {"note": "These take the layer as given, though r²SCAN+rVV10 doesn't show it to stay at 350 °C.", "cell": "1.78 nm², with 187 atoms in the slab and its layer, 2×2 k-points and a cutoff of 510 eV", "not_searched": ["No further reaction was searched, since in the learned potential the precursor reacts freely with the face itself."], "whole_molecule": {"held_by": "bonding of its Mo to the face's N, bonding of its C to the face's Ti and bonding of its H to the face's Ti", "shortest_distances_Å": {"its H to the face's Ti": 1.97, "its C to the face's Ti": 2.39, "its Mo to the face's N": 2.16}, "height_of_its_Mo_above_the_undisturbed_layer's_highest_heavy_atom_Å": -0.8, "bader_charge_of_the_bound_molecule_e": -0.94, "binding_energy_eV": {"r²SCAN+rVV10": -2.07, "rev-vdW-DF2": -1.69, "optB88-vdW": -1.97, "spread": "0.38 eV (18%)"}, "vibrations": "estimated", "desorption": {"log10_prefactor_per_second_at_250_C": 17.4, "log10_rate_constant_per_second": {"r²SCAN+rVV10": [-6.5, -1.9, 1.2], "rev-vdW-DF2": [-2.1, 1.7, 4.2], "optB88-vdW": [-5.3, -1.0, 2.0], "spread": [4.4, 3.6, 3.0]}}}, "fastest_reaction_by_r²SCAN+rVV10_at_250_C": {"equation": "MoCp₂H₂ → MoH₂(C₅H₅)* + C₅H₅*", "doubts": ["Some of these results are doubtful; see the notes after them."], "sort": "scission of its Mo–C₅H₅ bond", "lengths_at_its_top_Å": {"Mo–C, parting": 2.26}, "reaction_energy_eV": {"r²SCAN+rVV10": -2.32, "rev-vdW-DF2": -1.92, "optB88-vdW": -2.26, "spread": "0.40 eV (17%)"}, "vibrations": "estimated", "log10_prefactor_per_second_at_250_C": 14.1, "notes_on_the_results": {"doubts": ["Its saddle wasn't followed down to the reactants and the products.", "The single point of the reaction's top lies 0.09 eV below the run that made its structure, so the two are probably in different electronic states."]}}}, "Al₂O₃": {"note": "These take the layer as given, though r²SCAN+rVV10 doesn't show it to stay at 250 or 350 °C.", "cell": "1.11 nm², with 128 atoms in the slab and its layer, 1×1 k-points and a cutoff of 540 eV", "not_searched": ["The clean face's reaction O–H* + MoCp₂H₂ → O–MoH(C₅H₅)₂* + H₂ wasn't searched here.", "The clean face's reaction MoCp₂H₂ → MoH(C₅H₅)₂* + H* wasn't searched here."], "whole_molecule": {"held_by": "dihydrogen bonding of its H to the face's H", "shortest_distances_Å": {"its H to the face's H": 1.77}, "height_of_its_Mo_above_the_undisturbed_layer's_highest_heavy_atom_Å": -0.2, "bader_charge_of_the_bound_molecule_e": 0.05, "binding_energy_eV": {"r²SCAN+rVV10": -1.11, "rev-vdW-DF2": -1.02, "optB88-vdW": -1.29, "HSE06-D3(BJ)": -1.25, "ωB97M-V": -1.24, "spread": "0.27 eV (24%)"}, "vibrations": "estimated", "desorption": {"log10_prefactor_per_second_at_250_C": 17.0, "log10_rate_constant_per_second": {"r²SCAN+rVV10": [5.1, 7.4, 8.9], "rev-vdW-DF2": [6.2, 8.3, 9.6], "optB88-vdW": [3.0, 5.7, 7.5], "HSE06-D3(BJ)": [3.5, 6.1, 7.8], "ωB97M-V": [3.6, 6.2, 7.9], "spread": [3.2, 2.6, 2.1]}}}, "fastest_reaction_by_r²SCAN+rVV10_at_250_C": {"equation": "O–H* + MoCp₂H₂ → O–MoH₂(C₅H₅)* + CpH", "sort": "exchange of its C₅H₅ with the face's O–H", "lengths_at_its_top_Å": {"O–H, parting": 1.26, "H–C, forming": 1.36, "Mo–O, forming": 2.08}, "reaction_energy_with_the_by_product_in_the_gas_eV": {"r²SCAN+rVV10": 0.82, "rev-vdW-DF2": 0.79, "optB88-vdW": 0.49, "HSE06-D3(BJ)": 0.78, "ωB97M-V": 0.86, "spread": "0.37 eV (45%)"}, "desorption_barrier_of_the_by_product_eV": {"r²SCAN+rVV10": 0.5, "rev-vdW-DF2": 0.41, "optB88-vdW": 0.55, "HSE06-D3(BJ)": 0.33, "ωB97M-V": 0.32, "spread": "0.23 eV (46%)"}, "vibrations": "calculated and estimated", "log10_prefactor_per_second_at_250_C": 11.5}}}, "comparison": {"about": "These are calculated steps on ideal slabs, and no forecast of whether or where a film grows, even where the methods agree. A rule that we built on such steps called 22 of 50 published cases of selective deposition rightly (44%), where always saying “no selectivity” gets 25. What follows comes from the same states as the rates above. The precursor's uptake is how often an empty site gains it for at least a second. Where the bound molecule stays that long, every collision is assumed to count, less any that a calculated saddle before that state turns back. Otherwise it's the collisions times the chance of its likeliest reaction that leaves its central atom there. It has a range where a product can fall back or carry that atom off, or where the whole molecule, if it ignored its neighbours, would fill most sites but leaves within a second, as the further step that uses that state up takes a second or no time. Where r²SCAN+rVV10 has a by-product leave within that second, its calculated exit is the further step, and gives no range. By our own criterion the inhibitor stays where a lone molecule takes the layer's form within 100 s at 100 Pa, and then can't return to the gas within a second. A form that loses an H to a metal, or an acidic one to a bare metallic nitride's N or a metal's adsorbed O (whose hop to the metal is assumed), stays instead unless it's over 0.2 eV uphill in free energy, with that H adsorbed or gone as H₂ at 0.1 Pa, and always where we lack the H's energy. The layer is then taken to be complete, unless heat removes one of its molecules, or takes one over the top of a scission on a metal (other than a β hydrogen's), within a second, which may only thin it, and the precursor then has no rate. Nor has it where a form that wouldn't last crosses such a top, or loses one of two fragments other than H, sooner than it returns to the gas. Otherwise, where no form stays the surface is taken to be clean, though a few molecules may still break there, and where only another form does, whose layer wasn't calculated, the precursor has no rate. A layer is full by our own cut-off on what a further molecule gains, and a missing molecule's site is as it was before the inhibitor came. Further bonds, cross-links and reactions of a molecule's leftover ligands are left out, and only a few sorts of loss were searched. A form that has given off a by-product is assumed not to return, though on a hydroxylated oxide it might, by taking a neighbouring OH's proton.", "the_inhibitor's_fate": {"TiN(100)": {"note": "These leave out a possible way of decomposing, which wasn't searched.", "r²SCAN+rVV10": ["stays", "stays", "doesn't stay"], "rev-vdW-DF2": ["reacts too slowly to stay", "doesn't stay", "doesn't stay"], "optB88-vdW": ["stays", "stays", "doesn't stay"]}, "Al₂O₃": {"r²SCAN+rVV10": ["stays", "thins or decomposes", "thins or decomposes"], "rev-vdW-DF2": ["thins or decomposes", "thins or decomposes", "thins or decomposes"], "optB88-vdW": ["stays", "thins or decomposes", "thins or decomposes"], "HSE06-D3(BJ)": ["stays", "thins or decomposes", "thins or decomposes"], "ωB97M-V": ["stays", "thins or decomposes", "thins or decomposes"]}}, "log10_of_the_precursor's_uptake_on_TiN(100)_over_that_on_Al₂O₃": {"without the inhibitor": {"r²SCAN+rVV10": [11.8, 10.5, 9.5], "rev-vdW-DF2": [12.2, 10.7, "7.6 to 9.8"], "optB88-vdW": ["0.0 to 8.4", 7.7, 7.0], "spread": [12.2, 3.0, 2.8]}}, "at_250_C": {"the inhibitor": "By r²SCAN+rVV10, on TiN(100) the inhibitor stays, and on Al₂O₃ it thins or decomposes. On TiN(100) the layer may decompose far sooner than calculated, by a scission that wasn't searched. On TiN(100) each of its molecules keeps a reactive group on its Si, whose further reactions are left out. On Al₂O₃ heat removes a better-held molecule of the layer in about 10^-3 s (C₄H₁₂NOSi* + H* → C₄H₁₃NOSi, +1.8 eV). What that leaves can differ from the calculated gap. By rev-vdW-DF2, on TiN(100) it doesn't stay.", "without the inhibitor": "By r²SCAN+rVV10, on TiN(100) the precursor binds by 2.2 eV and stays, and is assumed to be taken up at every collision, which is an upper limit, as any barrier on its way in is left out. On TiN(100) its bound state already has a bond far longer than in the gas, and so is partly reacted. On Al₂O₃ the precursor is taken up by reacting (O–H* + MoCp₂H₂ → O–MoH₂(C₅H₅)* + CpH), at about 10^-6 s⁻¹. Its calculated uptake is at least tenfold faster on TiN(100) by all 3 methods."}}, "run_times": {"about": "Measured hours of all the calculations that this pair draws on, most of which other records share. A card is a GPU.", "programs": ["dft", "dft", "PET-MAD-S 1.6.0", "simple-dftd3 1.7"], "r²SCAN+rVV10": {"core_hours": 1873.65, "card_hours": 0.46}, "rev-vdW-DF2": {"core_hours": 135.38}, "optB88-vdW": {"core_hours": 130.23}, "HSE06-D3(BJ)": {"core_hours": 38.88, "card_hours": 0.15}, "ωB97M-V": {"core_hours": 171.98, "card_hours": 0.25}, "searches, and other runs": {"core_hours": 896.96, "card_hours": 0.37}}}